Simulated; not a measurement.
{"formula": "RaHfS3", "space_group": "Pm-3m", "property": "spin–orbit splittings at the band edges", "method": {"name": "r²SCAN with spin–orbit coupling", "program": "dft", "known_error": "In our tests on 11 semiconductors with no atom heavier than tellurium, r²SCAN's split-off energies were typically 5% under the measured ones (in Carrier and Wei, arXiv:cond-mat/0403409), while its gaps are usually too narrow, and its spin splittings have had only one test against measurement (Sakano et al., arXiv:1205.3005)."}, "notes": ["The bands, and so the gap, were made self-consistent with spin–orbit coupling, with no atom moved.", "The crystal has an inversion, which with time reversal keeps every level twofold, so no band's spins are split.", "The remaining notes are on the crystal's structure and ground state.", "Nearly all the compounds of Ra from which the hull is built are copies of like elements' compounds, so a missing competing phase is likelier than usual.", "With spin–orbit coupling a gap in r²SCAN+rVV10 is usually too narrow, so it needn't be nearer the real one than the gap without."], "caution": "The crystal's structure or ground state is in some doubt; see the notes after the results.", "values": {"r²SCAN_gap_without_the_coupling_eV": 1.08, "r²SCAN_gap_with_the_coupling_eV": 0.99, "valence_top_at": "R", "conduction_bottom_at": "Γ", "valence_split_off_energy_eV": 0.046, "valence_spin_splitting_meV": 0, "valence_spin_splitting_coefficient_α_eV_Å": 0, "conduction_split_off_energy_eV": 0.23, "conduction_spin_splitting_meV": 0, "conduction_spin_splitting_coefficient_α_eV_Å": 0}, "structure": {"cell": {"a": 5.003}, "sites": [["Ra", "1a", 0, 0, 0], ["Hf", "1b", 0.5, 0.5, 0.5], ["S", "3c", 0, 0.5, 0.5]], "relaxed_in": "r²SCAN+rVV10", "starting_structure": "a calculated one, made by putting other elements into a structure from the Materials Project or the Crystallography Open Database, with its cell estimated from like compounds, by learned potentials and a fit to DFT's volumes"}, "ground_state": {"method": "r²SCAN+rVV10", "program": "dft", "energy_above_hull_meV_per_atom": 0, "magnetic_order": "none"}, "notes_on_the_results": {"notes": ["Without the coupling, the valence edge at R is a threefold level. With it, the edge there is fourfold, counting spins, and a twofold level lies 46 meV lower, which is the split-off energy.", "Without the coupling, the conduction edge at Γ is a threefold level. With it, the edge there is fourfold, counting spins, and a twofold level lies 233 meV higher, which is the split-off energy.", "The remaining notes are on the crystal's structure and ground state.", "The crystal's relaxation began in space group Amm2 with 5 atoms in the primitive cell, and ended within 0.03 Å of the higher symmetry of space group Pm-3m.", "At its size, the gap in r²SCAN+rVV10 is typically 20 to 40% too narrow, by our tests, and can be under half the real one."]}, "run_times": {"this_property": ["r²SCAN single point, 2 runs (5 atoms): 5 s (5×5×5 k-mesh) and 7 s (500 k-points) on 4 vCPUs.", "r²SCAN single point with band energies, 2 runs (5 atoms, 5×5×5 k-mesh): 5 s (bands at 10 k-points) and 8 s (bands at 36 k-points) on 4 vCPUs (Intel Xeon).", "r²SCAN+SOC single point with band energies (5 atoms, 5×5×5 k-mesh, with a search for the band edges over many further k-points): 28 s on 16 vCPUs (AMD EPYC).", "Together these used 9.1 vCPU-minutes."]}}